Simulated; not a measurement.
{"formula": "Ni3O2(BO3)", "space_group": "P2/m", "property": "a calculation that gave no result", "of": {"calculation": "magnetocrystalline anisotropy", "settings": {"functional": "r2SCAN", "self-consistent": false}}, "method": {"name": "magnetocrystalline anisotropy, for the crystal as relaxed in r²SCAN+U (U = 2.4 eV on Ni)", "program": "dft"}, "notes": ["The remaining notes are on the crystal's structure and ground state.", "r²SCAN+U can choose the wrong magnetic order, or give one to a crystal that really has none."], "caution": "The crystal's structure or ground state is in some doubt; see the notes after the results.", "structure": {"cell": {"a": 5.309, "b": 2.953, "c": 10.512, "beta": 95.16}, "sites": [["Ni", "1a", 0, 0, 0], ["Ni", "1c", 0, 0, 0.5], ["Ni", "1d", 0.5, 0, 0], ["Ni", "1h", 0.5, 0.5, 0.5], ["Ni", "2n", 0.2099, 0.5, 0.7766], ["B", "2m", 0.2962, 0, 0.2623], ["O", "2m", 0.0596, 0, 0.1973], ["O", "2m", 0.3154, 0, 0.3936], ["O", "2m", 0.4881, 0, 0.801], ["O", "2n", 0.1766, 0.5, 0.5881], ["O", "2n", 0.2448, 0.5, 0.97]], "relaxed_in": "r²SCAN+U (U = 2.4 eV on Ni)", "starting_structure": "a guess, made by putting other elements into another crystal's structure, and relaxing or resizing it with learned potentials"}, "ground_state": {"method": "r²SCAN+U", "program": "dft", "energy_above_hull_meV_per_atom": 0, "magnetic_order": "ferromagnetic", "kind_of_order_is_decided_in_this_method": false}, "notes_on_the_results": {"notes": ["The anisotropy is not settled, since the spins' response to spin–orbit coupling comes out unstable. An unstable response may be the method's fault, or the calculated collinear order may be no minimum.", "The remaining notes are on the crystal's structure and ground state.", "The magnetic order is undecided, since the lowest states are too close to rank with confidence.", "The crystal comes out as a metal with its U, which suits insulators: a U favours moments, and an order of charges or orbitals that would open a gap can be missed."]}, "run_times": {"this_calculation": ["r²SCAN single point with force-theorem magnetic anisotropy, stopped by an error, 3 runs (18 atoms, 273 k-points, spin-polarised): 41 s to 2.9 min each on 16 vCPUs (AMD EPYC), summing to 4.8 min."]}}